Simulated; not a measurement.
{"formula": "La5Al2Sb", "space_group": "I4/mcm", "property": "orbital make-up of the electronic states", "method": {"name": "r²SCAN, with Löwdin's projections of the states", "program": "our DFT code", "known_error": "In our tests on 61 crystals, our DFT code and VASP agreed within 0.05 eV on a centre and 1 point on a share nine times in ten, but another choice of orbitals often changes a share by 10 to 60% of itself, and typically moves a centre by 0.1 eV, or by 0.3 for an early metal's d and 0.7 for a metal's p."}, "notes": ["Our DFT code projects the states on free atoms' orbitals, made orthogonal by Löwdin's method, and our own script averages over energy, so counts and shares are approximate.", "The values leave out spin–orbit coupling.", "The remaining notes are on the crystal's structure and ground state.", "r²SCAN can give a metal moments that are too large, or that the real one lacks, and can choose the wrong order."], "structure": {"cell": {"a": 8.464, "c": 14.126}, "sites": [["La", "4c", 0, 0, 0], ["La", "16l", 0.1726, 0.6726, 0.1485], ["Al", "8h", 0.384, 0.884, 0], ["Sb", "4a", 0, 0, 0.25]], "relaxed_in": "r²SCAN", "starting_structure": "a calculated one from the Alexandria database"}, "values": {"filled_shells": null, "shares_at_the_fermi_level_percent": null}, "ground_state": {"method": "r²SCAN", "program": "our DFT code", "energy_above_hull_meV_per_atom": 27, "magnetic_order": "ferromagnetic"}, "notes_on_the_results": {"notes": ["A run for this analysis departs from the ground state's: a moment differs by 0.62 μB. So one of the two isn't converged, or they are in different states. For that reason its figures, which follow, don't count as the crystal's values. Filled states per atom, of the shells that this analysis covers, with their centre, and in brackets their mean energies around the 10% and the 90% mark: La 5d, 2.2 electrons at −1.34 eV (−4.16 to −0.16); La 4f, 0.1 electrons at −1.01 eV (−3.21 to −0.12); Al 3p, 2.1 electrons at −1.22 eV (−3.32 to −0.37); Sb 5s, 1.5 electrons at −9.38 eV (−9.51 to −9.10); Sb 5p, 3.6 electrons at −2.72 eV (−3.22 to −1.59). Energies are from the Fermi level, and states are counted down to −12 eV, or −17 for La 5d, Al 3p, Sb 5s and Sb 5p. A shell may have gaps between its marks, and a little weight in a distant band can pull either one far out. The d shell of La is wide enough to take in part of its neighbours' states, so its count can be too high. The f shell of La is empty in the free atom, so what is counted in it is mixed in from other states, and depends much on the projection.", "A run for this analysis departs from the ground state's: a moment differs by 0.62 μB. So one of the two isn't converged, or they are in different states. For that reason its figures, which follow, don't count as the crystal's values. States at the Fermi level, per eV and per atom of each element: La 5d 1.013, La 4f 0.081, Al 3p 0.336, Sb 5s 0.011 and Sb 5p 0.090. So the states there are 75% La 5d, 6% La 4f, 10% Al 3p, 1% Sb 5p and 8% in other orbitals. The d shell of La is wide enough to take in part of its neighbours' states, so its share can be too high. The f shell of La is empty in the free atom, so its share depends much on the projection. All the states, of both spins, per eV and atom: 0.846 at the Fermi level. Below it they average 1.169 over 0.3 eV and 0.955 over 1.5 eV, and above it 1.058 and 1.185. Within 1.5 eV of the Fermi level, and averaged over about 0.1 eV, that density is highest (1.92) at the upper end of that range. It is lowest (0.71) at −1.45 eV."]}, "run_times": {"this_property": ["Our DFT code, r²SCAN single point with density of states, 4 runs (16 atoms, 10×10×10 k-mesh for the density of states, spin-polarised): from 2.0 min (5×5×5 k-mesh) to 5.2 min (8×8×8 k-mesh) on 16 vCPUs (AMD EPYC), summing to 14 min."]}}